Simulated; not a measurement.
{"formula": "Pd3Ag", "space_group": "Pmm2", "property": "electric field gradients and quadrupole couplings", "method": {"name": "r²SCAN", "program": "our DFT code", "known_error": "In our tests on 74 crystals, none a known magnet or with a U, 83 quadrupole couplings lay typically 10% from the measured ones, but small ones can be far off, and in four salts with nearly degenerate d orbitals Fe's Mössbauer splittings were mostly 1.6 to 3 times too large."}, "notes": ["The gradients are for atoms at rest. Vzz is the tensor's principal value of largest size. A coupling is the size of eQVzz/h, for the isotope's tabulated quadrupole moment Q (Stone, IAEA, INDC(NDS)-0833, 2021). A site's number counts its element's sites in the structure's order.", "The gradients are those of the magnetic state, whose order, uneven filling of the orbitals or slight distortion can give a site a gradient or an asymmetry that the structure's symmetry forbids. Where it makes a site's atoms differ, the largest is given. An NQR line leaves out the hyperfine field of that order, which would split it."], "caution": "Some of these results are doubtful; see the notes after them.", "values": {"sites": {"Pd1": {"Vzz_1e21_V_per_m2": 4.04, "asymmetry": 0.96, "Vzz_axis": "along a (towards a neighbouring Pd)", "isotope": "105Pd", "quadrupole_coupling_size_MHz": 64.4, "highest_NQR_line_MHz": 17.1}, "Pd2": {"Vzz_1e21_V_per_m2": -4.01, "asymmetry": 0.58, "Vzz_axis": "along c", "isotope": "105Pd", "quadrupole_coupling_size_MHz": 63.9, "highest_NQR_line_MHz": 18.1}, "Pd3": {"Vzz_1e21_V_per_m2": -3.53, "asymmetry": 0.28, "Vzz_axis": "along b", "isotope": "105Pd", "quadrupole_coupling_size_MHz": 56.3, "highest_NQR_line_MHz": 16.6}, "Ag": {"Vzz_1e21_V_per_m2": 1.37, "asymmetry": 0.62}}}, "structure": {"cell": {"a": 2.755, "b": 4.634, "c": 4.857}, "sites": [["Pd", "1a", 0, 0, 0], ["Pd", "1b", 0, 0.5, 0.3246], ["Pd", "1c", 0.5, 0, 0.4934], ["Ag", "1d", 0.5, 0.5, 0.8233]], "relaxed_in": "r²SCAN", "starting_structure": "a calculated one from the Alexandria database"}, "ground_state": {"method": "r²SCAN", "program": "our DFT code", "energy_above_hull_meV_per_atom": 32, "magnetic_order": "ferromagnetic", "kind_of_order_is_decided_in_this_method": false}, "notes_on_the_results": {"notes": ["By Löwdin's projections, Pd1's d orbitals hold 9.37 electrons, and dxy + dx²−y² − (dxz + dyz)/2 − dz² is +0.11, with z along the axis of Vzz; Pd2's d orbitals hold 9.39 electrons, and dxy + dx²−y² − (dxz + dyz)/2 − dz² is −0.13, with z along the axis of Vzz; Pd3's d orbitals hold 9.34 electrons, and dxy + dx²−y² − (dxz + dyz)/2 − dz² is −0.10, with z along the axis of Vzz. These counts move charge from anions to cations, so they compare only between sites with like neighbours, and to about 0.03 electron. A positive imbalance makes Vzz more positive, but uneven p orbitals, which aren't counted, often outweigh it.", "The gradient at Pd1, Pd2 and Pd3 is what is left of large parts that cancel. In our repeats of gradients over 0.3 × 10²¹ V/m² that passed our other checks, our DFT code's and VASP's sizes differed by over a quarter at 3 of 36 sites of Pd and 12 of 55 of Pt.", "At Ag, a coarser mesh of k-points may change the gradient by up to a quarter, or by 0.04 × 10²¹ V/m² where it is small.", "Where the asymmetry is near 1, Vzz's sign and axis say little.", "The remaining notes are on the crystal's structure and ground state.", "Another structure of this formula, one built by analogy with a form of Pd₃Au, in space group Pm-3m, lies 22 meV per atom below the crystal.", "The magnetic order is undecided, since the lowest states are too close to rank with confidence. DFT often gives a metal weak moments that the real one lacks, so this one's may not be real."]}, "run_times": {"this_property": ["Our DFT code, r²SCAN single point with electric field gradients, 2 runs (4 atoms, spin-polarised): 3.8 min (6,048 k-points) and 9.2 min (15,776 k-points) on 16 vCPUs (Intel Xeon).", "Our DFT code, r²SCAN single point (4 atoms, 3,360 k-points, spin-polarised): 1.8 min on 16 vCPUs (Intel Xeon).", "Together these used 3.9 vCPU-hours."]}}